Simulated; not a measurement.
{"formula": "Pa2IBr8", "space_group": "C2/m", "property": "orbital make-up of the electronic states", "method": {"name": "r²SCAN+rVV10, with Löwdin's projections of the states", "program": "our DFT code", "known_error": "In our tests on 61 crystals, our DFT code and VASP agreed within 0.05 eV on a centre and 1 point on a share nine times in ten, but another choice of orbitals often changes a share by 10 to 60% of itself, and typically moves a centre by 0.1 eV, or by 0.3 for an early metal's d and 0.7 for a metal's p."}, "notes": ["Our DFT code projects the states on free atoms' orbitals, made orthogonal by Löwdin's method, and our own script averages over energy, so counts and shares are approximate.", "A shell's centre is the mean energy of the middle 80% of its filled states, over all its element's atoms, and its marks are the means around their 10% and 90% points. Its count includes its share of the bonds, so a formally empty shell has one too.", "Energies are from the valence-band top, and states are counted down to −12 eV, or −17 for Pa 6d, I 5p and Br 4p. A shell may have gaps between its marks, so its centre is a mean and needn't be a level. Weight in a distant band can pull a mark far out, and the centre too.", "In reality the 5f states of Pa are much changed by spin–orbit coupling and by correlation, which are left out, so their figures are only a rough guide.", "The shares of the highest filled and the lowest empty state are means over any states that are degenerate with them. Those within 0.3 eV can differ, since a flatter band nearby can outweigh that state.", "The rest of the states lies in shells that aren't named, such as most elements' outer s, or in no orbital, as between the atoms. Most metals' empty p shells aren't projected on, so their neighbours' counts and shares take in part of that weight.", "The d shell of Pa is wide enough to take in part of the neighbours' states, so its weight in the filled states can be too high.", "These states are calculated without spin–orbit coupling, which would split Br 4p and I 5p.", "The remaining notes are on the crystal's structure and ground state.", "Few compounds of Pa have been made, so a missing competing phase is likelier than usual.", "A partly filled 5f shell has several states in r²SCAN, and a calculation can end in one that is up to 0.1 eV per atom above the lowest, with another gap and another ranking of the magnetic orders.", "r²SCAN puts the filled 5f levels of protactinium too high and the empty ones too low, so the real gap may be much wider than r²SCAN's, as it was by 1.5 to 2 eV in our tests of three dioxides.", "r²SCAN+rVV10 can choose the wrong magnetic order, or give one to a crystal that really has none."], "caution": "The crystal's structure or ground state is in some doubt; see the notes after the results.", "structure": {"cell": {"a": 7.856, "b": 12.035, "c": 9.558, "beta": 99.05}, "sites": [["Pa", "4i", 0.1316, 0, 0.711], ["I", "2a", 0, 0, 0], ["Br", "4i", 0.2191, 0, 0.4347], ["Br", "4i", 0.4653, 0, 0.812], ["Br", "8j", 0.119, 0.2212, 0.7076]], "relaxed_in": "r²SCAN+rVV10", "starting_structure": "a calculated one from the Alexandria database"}, "values": {"filled_shells": {"Pa 6d": {"electrons_per_atom": 2.5, "centre_eV": null, "lower_mark_eV": null, "upper_mark_eV": -2.7}, "Pa 5f": {"electrons_per_atom": 1.7, "centre_eV": -2.03, "lower_mark_eV": -3.4, "upper_mark_eV": 0.0}, "I 5p": {"electrons_per_atom": 5.1, "centre_eV": -2.79, "lower_mark_eV": -4.2, "upper_mark_eV": -1.9}, "Br 4p": {"electrons_per_atom": 5.1, "centre_eV": -3.08, "lower_mark_eV": -4.4, "upper_mark_eV": -2.1}}, "shares_within_0.3_eV_of_the_valence_band_top_percent": {"Pa 5f": 90, "Pa 6d": 5, "Br 4p": 3, "the rest": 2}, "shares_within_0.3_eV_of_the_conduction_band_bottom_percent": {"Pa 5f": 92, "Br 4p": 6, "I 5p": 1, "Pa 6d": 1, "the rest": 1}, "shares_of_the_highest_filled_state_percent": {"Pa 5f": 88, "Pa 6d": 6, "Br 4p": 3, "I 5p": 1, "the rest": 2}, "shares_of_the_lowest_empty_state_percent": {"Pa 5f": 90, "Br 4p": 8, "Pa 6d": 1, "the rest": 2}, "other_spins_edge_below_the_valence_band_top_eV": 1.8, "other_spins_edge_above_the_conduction_band_bottom_eV": 0.49, "top_and_bottom_have_opposite_spins": false}, "ground_state": {"method": "r²SCAN+rVV10", "program": "our DFT code", "energy_above_hull_meV_per_atom": 80, "magnetic_order": "ferromagnetic", "kind_of_order_is_decided_in_this_method": false}, "notes_on_the_results": {"notes": ["Part of Pa 6d lies far down, among the s bands, which pull its lower mark down to −15.3 eV, and can pull its centre too, which comes out at −5.22 eV, so neither is given as a value.", "The remaining notes are on the crystal's structure and ground state.", "The crystal's relaxation moved far from the starting structure.", "The ground state's moments on protactinium are the spins alone, without the orbital moments that spin–orbit coupling brings. The real moments on protactinium, and their order, may be quite different, or they may vanish.", "The magnetic order is undecided, since the lowest states are too close to rank with confidence."]}, "run_times": {"this_property": ["Our DFT code, r²SCAN+rVV10 single point with density of states (11 atoms, 75 k-points, 486-point k-mesh for the density of states, spin-polarised): 2.8 min on 16 vCPUs (Intel Xeon)."]}}